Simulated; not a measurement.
{"formula": "Cr5Si3", "space_group": "I4/mcm", "property": "relaxed structure and ground state", "method": {"name": "PBE", "program": "VASP 6.6.1", "in_general": "The crystal is relaxed with density functional theory in VASP, a plane-wave PAW code, using PBE, a GGA functional, with spin. DFT starts from a learned potential's guess (PET-MAD or PET-OMat) where that lies near the starting structure, and from the starting structure too where the guess goes far. A few collinear magnetic orders are tried wherever a moment survives, and the relaxation keeps the starting symmetry unless such an order lowers it. All this is at 0 K, for perfectly ordered crystals, without zero-point energy, spin–orbit coupling, a Hubbard U or long-range dispersion forces. VASP gives the energies, forces and stresses, and our own optimiser moves the atoms and the cell, with the stress corrected for the finite cutoff."}, "values": {"volume_Å3_per_atom": 11.78, "density_g_per_cm3": 6.06, "formation_energy_eV_per_atom": -0.302, "band_gap_eV": 0.0, "magnetic_order": "none"}, "structure": {"cell": {"a": 9.072, "c": 4.581}, "sites": [["Cr", "4b", 0, 0.5, 0.25], ["Cr", "16k", 0.0763, 0.2281, 0], ["Si", "4a", 0, 0, 0.25], ["Si", "8h", 0.1673, 0.6673, 0]], "relaxed_in": "PBE", "starting_structure": "a measured one from the Crystallography Open Database", "before_relaxation": {"space_group": "I4/mcm", "cell": {"a": 9.17, "c": 4.636}, "sites": [["Cr", "4b", 0, 0.5, 0.25], ["Cr", "16k", 0.075, 0.224, 0], ["Si", "4a", 0, 0, 0.25], ["Si", "8h", 0.165, 0.665, 0]]}}, "measured": ["Measured at an unlisted temperature: a = 9.170 Å and c = 4.636 Å (Dauben et al., Journal of Physical Chemistry 60, 443, 1956; COD 1527284). The relaxed volume is 3.3% smaller. In the measured cell, the relaxed fractional coordinates put every atom within 0.04 Å of its measured place."], "notes_on_the_results": {"notes": ["Relaxed Cr₅Si₃: space group I4/mcm, 16 atoms in the primitive cell, 11.78 Å³ per atom, 6.06 g/cm³", "Neighbours: Cr1 has 10 Cr (2 at 2.29 and 8 at 2.81 Å) and 4 Si at 2.43 Å. Cr2 has 6 Si at 2.39 to 2.61 Å and 9 Cr at 2.51 to 3.09 Å. Si1 has 2 Si at 2.29 Å and 8 Cr at 2.46 Å. Si2 has 10 Cr at 2.39 to 2.61 Å.", "Formation energy: −0.302 eV per atom, from antiferromagnetic bcc Cr (space group Im-3m) and Si (space group Fd-3m).", "Magnetism: no moments. No lower state came from starting with parallel or opposed spins.", "Band gap (PBE): none, so it is a metal. The density of states at the Fermi level, averaged over about 0.1 eV, is 0.89 per eV per atom."]}, "run_times": {"this_calculation": ["VASP, PBE single point, 17 runs: from 38 s (16 atoms, 160 k-points, light settings) to 16 min (32 atoms, 80 k-points, spin-polarised, light settings) on 32 vCPUs, summing to 84 min.", "The learned potential PET-OMat, finite-difference Hessian to precondition DFT's relaxation, 5 runs (16 atoms): 10 to 14 s each on 4 vCPUs (AMD EPYC), summing to 58 s.", "VASP, PBE relaxation, 5 runs (16 atoms, 160 k-points): from 3.1 min (3 steps) to 18 min (spin-polarised, 7 steps) on 32 vCPUs, summing to 64 min.", "VASP, PBE single point with band energies (16 atoms, 320 k-points, bands at 82 k-points): 4.3 min on 32 vCPUs (AMD EPYC).", "Together these used 81 vCPU-hours."]}}